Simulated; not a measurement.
{"formula": "SrCa5Ag6", "space_group": "P2/m", "property": "optical response and colour of a metal", "method": {"name": "r²SCAN", "program": "dft", "known_error": "In our tests on 21 metals, its reflectance near 633 nm missed the measured one by 4 percentage points in the median, but by 19 to 28 in copper, TiN and AuAl₂, and in an earlier test by 38 in VN."}, "notes": ["The spectrum is that of independent particles, without local fields or spin–orbit coupling. The free electrons' damping isn't calculated, but taken as 0.1 eV. The transitions between bands are smeared by 0.1 eV, and their lifetimes, which would smooth peaks and dips, are left out.", "A reflectance is a flat surface's at normal incidence, and the colour is that of its mirror reflection in daylight. They and ε are means over polarisations. The film is free-standing and has that mean ε, and the sunlight is AM1.5G. The sphere is far smaller than the wavelength, and a value for a range is a mean over photon energy. The dip is the lowest clear local minimum from 390 to 750 nm, and its place is only rough.", "r²SCAN puts the filled d bands of Ag too high, so any transitions from them begin too low, in a true metal by some tenths of an eV.", "The lowest plasmon is taken as the first energy at which ε₁ rises through zero with an ε₂ under 2, or under 5 if that zero is sharp. The strongest peak of energy loss can lie far higher."], "values": {"unscreened_plasma_energy_of_free_electrons_eV": 5.64, "least_unscreened_plasma_energy_over_polarisations_eV": 5.55, "polarisation_of_plasmon_and_onset": "none, as they are those of the mean ε", "lowest_plasmon_eV": 7.14, "interband_onset_eV": null, "reflectance_percent": {"450 nm": 51, "550 nm": 64, "633 nm": 59, "650 nm": 56}, "permittivity_at_633_nm": {"ε1": -6.6, "ε2": 12}, "dip_in_reflectance": {"wavelength_nm": 690, "reflectance_percent": 53}, "interband_ε2": {"0.5 eV": 9.3, "0.75 eV": 3.5, "1 eV": 3.2, "1.25 eV": 4.4, "1.5 eV": 6.0, "2 eV": 11, "3 eV": 4.3, "5 eV": 2.8}, "plasmonic_quality_−ε1/ε2_at_633_nm": 0.57, "colour_CIELAB": {"L*": 83, "a*": -4, "b*": 10, "C*": 11}, "sunlight_absorbed_by_an_opaque_piece_percent": 31, "daylight_through_a_10_nm_film_percent": 47, "width_of_hyperbolic_range_eV": 0.0, "absorption_of_a_small_sphere_in_water_um2_per_um3": {"400 to 700 nm": 44, "700 to 1350 nm": 9.2}, "mean_interband_ε2_from_800_to_2500_nm": 4.5}, "structure": {"cell": {"a": 5.27, "b": 7.421, "c": 8.311, "beta": 107.87}, "sites": [["Sr", "1a", 0, 0, 0], ["Ca", "1b", 0, 0.5, 0], ["Ca", "2m", 0.3326, 0, 0.6638], ["Ca", "2n", 0.335, 0.5, 0.6682], ["Ag", "2j", 0.5, 0.2646, 0], ["Ag", "4o", 0.1691, 0.2585, 0.3421]], "relaxed_in": "r²SCAN", "starting_structure": "a calculated one from the Alexandria database"}, "ground_state": {"method": "r²SCAN", "program": "dft", "energy_above_hull_meV_per_atom": 41, "magnetic_order": "none"}, "notes_on_the_results": {"notes": ["The free electrons' plasma energy is 5.64 eV (5.7 nearly perpendicular to the ab plane, 5.7 at 5° from a and 5.5 along b). The mean ε₁ first rises through zero at 4.02 eV, but with an ε₂ of 2.4 that is too damped to count as a plasmon. With such a loss a zero counts only if its width is under a fifth of its energy, and this one's width is 1.04 eV. The lowest zero that is sharp, or has little loss, is the plasmon at 7.14 eV.", "Up to 8 eV, the mean ε₂ of the transitions between bands has local peaks of 11 at 1.9 eV, 4.0 at 4.6 eV and 3.7 at 6.1 eV. It is already over 1 at 0.3 eV, the lowest energy that is looked at, so no onset is given. A clear window, in which it stays under 1 just above the plasmon, is looked for only where the plasmon lies under 5 eV.", "At 633 nm, depending on the polarisation, the reflectance runs from 58 to 60%, a contrast of 2 points.", "Between 0.5 and 5 eV, a small sphere of it in water absorbs with its most prominent peak at 3.43 eV, where its cross-section for each volume is 90 μm² per μm³ and ε is −1.9 + 3.3i. The sphere's plasmon needs ε₁ near −3.5 and a small ε₂.", "From 4.61 eV to 4.67 eV, ε₁ is negative for one polarisation and positive for another, and that is the widest of several such stretches. But to count as hyperbolic it has to be larger in size than ε₂ in both, and no such range is 0.05 eV wide. Within that stretch it comes nearest at 4.64 eV, where ε is −0.18 + 4.1i nearly perpendicular to the ab plane and 0.13 + 3.9i at 6° from a."]}, "run_times": {"this_property": ["r²SCAN single point with independent-particle optics (12 atoms, 192 k-points, 96-point k-mesh for the optics, 205 bands, k·p interpolation between the k-points): 67 s on 16 vCPUs (AMD EPYC)."]}}